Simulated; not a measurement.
{"material": "amorphous Ge₃₃Se₃₆Te₃₁", "family": "selector and phase-change alloys", "design": {"base": "Ge", "second": "Te", "second_percent": 31, "third": "Se", "third_percent": 36, "fourth": null, "fourth_percent": 0}, "nominal_atomic_percent": {"Ge": 33.0, "Se": 36.0, "Te": 31.0}, "method": "One cell of this glass, which learned potentials quenched from the melt and DFT then relaxed. One cell's values scatter about the glass's. The melts were cooled under a load, which was chosen to bring six trial glasses near their measured densities. So fast a quench leaves more disorder than a real glass has, and the composition may really crystallise or unmix. VASP then calculated the cells in r²SCAN+rVV10 at one k-point, without spin. A cell counts as relaxed if no force is over 0.15 eV/Å. A learned potential proposes how the ions follow a strain or a field, and directions in which it slides are pinned. That can leave one cell's modulus a fifth too high. The moduli are Voigt's averages, an upper bound. Neighbours are counted within 0.4 Å of the sum of their covalent radii but not across four-membered rings, and their means are over the atoms. The mean bond length averages each kind of bond's median. The formation energy is from the elements' crystals and molecules, whose runs had their own cutoff and k-meshes, with no correction. The electrons' responses are plain r²SCAN's. The spectrum is of independent electrons on a finer mesh, with the empty bands raised by HSE06's shift. Tauc's line is fitted where α is 100,000 to 400,000 per cm. The index is at 1550 nm, from that spectrum alone. The index leaves out the defects' absorption, below the Tauc gap or under 0.25 eV in r²SCAN. A nearly gapless cell's index can be a fifth from the others'.", "check_against_measurements": {"summary": "Against measurements on chalcogenide films and glasses, this method's mean error, and its root-mean-square error in a change, were: density 3% low and 4% (32 cases, and 1 with no value); Young's modulus 14% low and 20% (32 cases); index 7% high and 11% (18 cases); dielectric constant κ 4% high and 24% (8 cases, and 2 with no value); Tauc gap 22% low and 29% (27 cases). Over amorphous materials of all sorts, they were 1% high and 2% for 50 bond lengths, and 1% high and 13% for 53 coordination numbers. Between like materials the Tauc gap did no better than predicting no change. There were too few cases to judge dielectric constant κ. No formation energy or thermal conductivity was compared.", "properties": {"density": {"bar": "met", "least_change_taken_as_resolved": "10%"}, "Young's modulus": {"bar": "missed, with an error in a change of 20%, against a bar of 13% and 44% for predicting no change", "least_change_taken_as_resolved": "22%"}, "refractive index": {"bar": "missed, with an error in a change of 11%, against a bar of 3.5% and 22% for predicting no change", "least_change_taken_as_resolved": "13%"}, "mean bond length": {"bar": "missed, with an error in a change of 2.7% among films, against a bar of 2% and 22% for predicting no change", "least_change_taken_as_resolved": "4%"}, "mean coordination number": {"bar": "missed, with an error in a change of 13% (15% among films), against a bar of 10% and 69% for predicting no change", "least_change_taken_as_resolved": "17%"}}, "failed": {"Tauc gap, between like materials": "an error in a change of 29%, against a bar of 9% and 24% for predicting no change"}}, "atoms_in_the_cell": {"Ge": 33, "Se": 36, "Te": 31}, "density_g_per_cm3": 4.793, "youngs_modulus_gpa": 17.945, "mean_coordination": 2.64, "mean_bond_length_angstrom": 2.507, "formation_energy_ev_per_atom": -0.085, "bulk_modulus_gpa": 14.03, "shear_modulus_gpa": 6.973, "failures": [], "structure_from_the_learned_potential": {"cubic_cell_side_angstrom": 14.655, "positions_angstrom": {"Ge": [[6.14, 13.365, 6.449], [5.582, 9.788, 8.56], [9.503, 6.102, 14.436], [6.405, 7.371, 8.193], [11.484, 4.615, 9.484], [3.145, 6.543, 3.49], [0.694, 1.491, 2.832], [12.547, 7.0, 2.387], [3.716, 0.768, 8.634], [13.265, 4.094, 1.004], [13.597, 12.718, 2.801], [12.258, 13.557, 12.094], [6.84, 4.332, 12.547], [12.558, 11.455, 10.812], [2.378, 1.188, 5.724], [0.025, 7.037, 5.353], [2.622, 6.121, 10.788], [11.795, 0.467, 9.049], [11.014, 8.427, 9.019], [10.354, 3.971, 13.347], [4.16, 8.1, 0.499], [12.628, 10.868, 14.223], [7.488, 1.724, 1.555], [5.965, 5.302, 1.617], [8.526, 0.948, 4.432], [3.41, 9.442, 11.807], [3.159, 8.476, 6.505], [12.56, 14.143, 5.464], [0.393, 3.493, 11.206], [13.4, 5.868, 8.613], [5.077, 13.03, 11.563], [8.53, 9.8, 6.241], [0.759, 14.5, 10.691]], "Se": [[7.109, 7.987, 5.885], [3.616, 8.738, 4.186], [8.431, 14.438, 6.424], [12.823, 5.913, 6.308], [8.489, 2.579, 12.602], [4.178, 6.596, 7.48], [14.118, 0.984, 9.016], [13.987, 10.359, 12.348], [5.427, 10.507, 10.904], [0.83, 8.546, 6.965], [13.231, 7.956, 9.724], [14.035, 8.444, 3.566], [3.708, 10.611, 7.364], [4.849, 4.86, 3.663], [1.576, 5.344, 4.764], [2.353, 14.005, 7.259], [1.905, 8.521, 10.298], [4.402, 7.565, 12.856], [13.946, 0.064, 1.568], [6.417, 1.735, 3.728], [14.289, 14.592, 12.769], [6.258, 7.641, 1.5], [7.805, 6.449, 12.737], [12.124, 3.971, 11.639], [11.321, 12.865, 14.159], [11.124, 9.035, 14.118], [14.149, 10.863, 1.378], [10.668, 0.342, 11.141], [12.689, 4.79, 3.246], [11.641, 2.537, 0.181], [0.831, 3.213, 1.168], [3.851, 2.565, 7.056], [1.241, 5.281, 12.623], [2.403, 6.693, 1.246], [11.376, 12.762, 3.654], [10.284, 7.601, 2.95]], "Te": [[7.71, 12.917, 12.374], [9.464, 14.612, 2.161], [6.664, 13.047, 0.221], [5.91, 11.909, 4.111], [1.829, 12.211, 10.124], [9.813, 9.713, 1.565], [10.983, 2.618, 7.819], [5.544, 0.958, 14.626], [2.688, 1.591, 10.961], [1.066, 4.779, 8.809], [7.527, 11.512, 8.016], [11.073, 9.38, 6.57], [0.108, 12.529, 5.078], [4.797, 4.161, 14.224], [8.358, 4.337, 1.707], [3.148, 0.732, 3.277], [10.235, 10.316, 10.644], [7.974, 3.171, 9.157], [9.504, 6.285, 9.29], [2.403, 11.212, 13.433], [9.488, 4.932, 5.621], [13.168, 6.462, 14.558], [5.566, 4.168, 10.279], [5.972, 14.507, 9.482], [10.421, 2.655, 4.175], [8.518, 11.235, 4.069], [7.168, 3.947, 6.601], [11.275, 12.87, 7.655], [14.643, 2.151, 5.273], [3.987, 10.626, 0.957], [13.817, 11.842, 8.574]]}}, "structure_relaxed_by_dft": {"cubic_cell_side_angstrom": 14.715, "positions_angstrom": {"Ge": [[6.69, 13.294, 6.791], [5.674, 9.775, 8.719], [9.455, 6.055, 14.496], [6.464, 7.337, 8.292], [11.606, 4.61, 9.535], [3.204, 6.623, 3.556], [0.538, 1.488, 2.71], [12.548, 6.983, 2.515], [3.559, 0.842, 8.41], [13.243, 4.122, 1.022], [13.527, 12.747, 2.808], [12.387, 13.585, 12.141], [6.849, 4.25, 12.61], [12.659, 11.473, 10.907], [2.27, 1.201, 5.54], [0.083, 7.09, 5.43], [2.748, 6.229, 10.949], [11.952, 0.472, 9.031], [11.12, 8.447, 8.989], [10.371, 3.984, 13.37], [4.156, 8.243, 0.614], [12.647, 10.921, 14.317], [7.291, 1.628, 1.545], [5.947, 5.347, 1.6], [8.488, 0.972, 4.335], [3.465, 9.561, 11.936], [3.247, 8.557, 6.577], [12.541, 14.17, 5.439], [0.472, 3.607, 11.357], [13.535, 5.875, 8.695], [5.292, 13.046, 11.676], [8.647, 9.838, 6.226], [0.832, 14.611, 10.694]], "Se": [[7.186, 8.037, 5.991], [3.675, 8.836, 4.251], [8.666, 14.625, 6.432], [12.967, 5.904, 6.376], [8.534, 2.525, 12.686], [4.241, 6.645, 7.537], [14.262, 1.061, 9.031], [13.988, 10.285, 12.461], [5.562, 10.525, 11.071], [0.906, 8.642, 7.007], [13.339, 7.998, 9.721], [14.049, 8.457, 3.646], [3.804, 10.661, 7.548], [4.908, 4.941, 3.697], [1.647, 5.413, 4.836], [2.28, 14.048, 7.055], [2.007, 8.621, 10.397], [4.428, 7.711, 13.036], [13.724, 0.072, 1.569], [6.318, 1.733, 3.77], [14.435, 14.634, 12.791], [6.295, 7.701, 1.513], [7.77, 6.398, 12.787], [12.167, 3.885, 11.707], [11.405, 12.957, 14.209], [11.018, 9.167, 14.237], [14.147, 10.898, 1.417], [10.833, 0.344, 11.134], [12.759, 4.754, 3.315], [11.639, 2.567, 0.173], [0.738, 3.211, 1.061], [3.742, 2.616, 6.834], [1.245, 5.405, 12.739], [2.456, 6.74, 1.312], [11.337, 12.661, 3.736], [10.251, 7.455, 3.031]], "Te": [[7.972, 13.251, 12.091], [9.185, 14.545, 2.065], [6.509, 12.961, 14.408], [5.719, 12.172, 4.626], [1.933, 12.317, 10.194], [9.804, 9.618, 1.698], [11.065, 2.636, 7.834], [5.457, 0.863, 14.536], [2.794, 1.657, 10.849], [1.176, 4.86, 8.961], [7.829, 11.372, 8.279], [11.199, 9.49, 6.515], [0.122, 12.657, 5.002], [4.767, 4.17, 14.284], [8.302, 4.232, 1.666], [3.001, 0.712, 3.089], [10.341, 10.286, 10.689], [8.127, 3.089, 9.244], [9.631, 6.284, 9.299], [2.542, 11.52, 13.373], [9.419, 4.923, 5.558], [13.136, 6.509, 14.711], [5.646, 3.986, 10.307], [5.814, 14.428, 9.019], [10.417, 2.651, 4.194], [8.315, 11.482, 4.173], [7.21, 3.843, 6.703], [11.414, 12.897, 7.706], [14.636, 2.235, 5.147], [3.69, 10.718, 1.145], [13.968, 11.95, 8.722]]}}, "run_times": ["melt and quench on a learned NEP in LAMMPS, and an anneal on PET-MAD-S 1.6, 6 runs (100 atoms): 972 to 1,108 s each on 4 vCPUs (AMD EPYC, Intel Xeon).", "r²SCAN+rVV10 relaxation in VASP, 6 runs (100 atoms): 653 to 1,612 s each on 16 vCPUs (AMD EPYC, Intel Xeon).", "r²SCAN response to a field in VASP, with no result: 7,914 s on 16 vCPUs (AMD EPYC).", "r²SCAN+rVV10 elastic constants in VASP, 6 runs (100 atoms): 889 to 1,703 s each on 16 vCPUs (AMD EPYC).", "HSE06 levels in VASP, 4 runs (100 atoms): 177 to 363 s each on 16 vCPUs (AMD EPYC, Intel Xeon).", "r²SCAN optical spectrum in VASP, 4 runs (100 atoms): 346 to 1,054 s each on 16 vCPUs (AMD EPYC, Intel Xeon).", "r²SCAN response to a field in VASP, 3 runs (100 atoms): 2,508 to 4,986 s each on 16 vCPUs (AMD EPYC).", "r²SCAN+rVV10 force constants in VASP, 3 runs (100 atoms): 686 to 1,226 s each on 16 vCPUs (AMD EPYC, Intel Xeon)."]}